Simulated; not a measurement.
{"formula": "K2PbHgF8", "space_group": "P2/m", "property": "relaxed structure and formation energy", "method": {"name": "r²SCAN", "program": "dft", "known_error": "On oxides and halides in our tests, it missed measured formation enthalpies by 0.07 eV per atom and volumes by 1% on average. Its competing phases and elements may have used any of our builds. Put on one zero, their energies agreed within 0.13 meV per atom in nine of ten, but about one magnetic run in fifty ended in another state."}, "notes": ["A learned potential took the relaxation's first steps, and DFT finished it. No distortion of lower symmetry was looked for, except any that an order of spins or orbitals brings, so the crystal may be unstable against one.", "The values with spin–orbit coupling rest on a further run, with no atom moved. All the others leave it out. In our tests on four compounds of Pb, formation energies lay 0.12 eV per atom below measured enthalpies on average without the coupling, and 0.03 below with it.", "The hull is built from a list of measured and predicted phases of these elements, in the same method. Most of those were relaxed by a learned potential and then loosely by DFT, which in a few left the potential's cell as it was.", "Without spin–orbit coupling, which lowers free atoms of Tl, Pb, Bi and Po, the cohesive energy is too high.", "A label such as F1 counts that element's sites, in the structure's order.", "The formation energy is relative to bcc K, fcc Pb, solid Hg and F₂ molecules.", "Our list of phases has no other structure of this formula, so none was compared.", "The gap of a halide in r²SCAN is typically 25 to 35% too narrow, by our tests."], "structure": {"cell": {"a": 4.442, "b": 7.923, "c": 5.946, "beta": 97.37}, "sites": [["K", "2i", 0, 0.2437, 0], ["Pb", "1g", 0.5, 0, 0.5], ["Hg", "1h", 0.5, 0.5, 0.5], ["F", "2m", 0.0841, 0, 0.298], ["F", "2n", 0.1224, 0.5, 0.2762], ["F", "4o", 0.4242, 0.2018, 0.7166]], "relaxed_in": "r²SCAN", "before_relaxation": {"source": "a calculated one from the Alexandria database", "space_group": "P2/m", "cell": {"a": 4.658, "b": 8.025, "c": 6.02, "beta": 96.93}, "sites": [["K", "2i", 0, 0.243, 0], ["Pb", "1g", 0.5, 0, 0.5], ["Hg", "1h", 0.5, 0.5, 0.5], ["F", "2m", 0.1027, 0, 0.2957], ["F", "2n", 0.1419, 0.5, 0.2692], ["F", "4o", 0.4102, 0.2011, 0.7141]]}}, "values": {"formation_energy_eV_per_atom": -2.346, "energy_above_hull_meV_per_atom": 23, "cohesive_energy_eV_per_atom": 3.35, "band_gap_eV": 3.27, "gap_is_direct": false, "least_direct_gap_eV": 3.46, "density_g_per_cm3": 5.1, "volume_Å3_per_atom": 17.29, "magnetic_order": "none", "formation_energy_with_spin_orbit_eV_per_atom": -2.32, "band_gap_with_spin_orbit_eV": 3.19, "least_direct_gap_with_spin_orbit_eV": 3.36, "dimensions_of_bonding": 3, "is_polar": false, "nearest_neighbours_Å": {"Hg–F": 2.0, "Pb–F": 2.07, "K–F": 2.62}, "neighbours": {"K": "8 F (4 at 2.62, 2 at 2.70 and 2 at 2.90 Å) [distorted KF₈ cube]", "Pb": "6 F (2 at 2.07 and 4 at 2.11 Å) [PbF₆ octahedron, angles 81 to 99°]", "Hg": "6 F (2 at 2.00 and 4 at 2.73 Å, the nearest two 180° apart) [2 more F at 3.22 Å]", "F1": "1 Pb at 2.07 Å and 2 K at 2.62 Å", "F2": "1 Hg at 2.00 Å and 2 K at 2.62 Å", "F3": "1 Pb at 2.11 Å, 2 K at 2.70 and 2.90 Å and 1 Hg at 2.73 Å"}, "shortest_distances_of_other_pairs_Å": {"K–K": 3.86, "Pb–Hg": 3.96, "K–Pb": 3.98}, "lowest_mixture_of_other_formulas": [{"formula": "K2PbF6", "space_group": "P-3m1", "share_of_atoms": 0.75, "formation_energy_eV_per_atom": -2.621, "structure_is_by_analogy": true}, {"formula": "HgF2", "space_group": "Fm-3m", "share_of_atoms": 0.25, "formation_energy_eV_per_atom": -1.614, "structure_is_from": "the Materials Project"}], "energy_above_that_mixture_meV_per_atom": 23}, "notes_on_the_results": {"notes": ["Through its 6 F, Pb shares edges with 2 Hg. Through its 6 F, Hg shares edges with 2 Pb. That count leaves out K.", "No moments survive from a start with parallel spins.", "The band gap is indirect, from the zone-boundary point k = (0, 0.5, 0.5) to Γ. The least direct gap lies at Γ. Here k is in the reciprocal axes of the conventional cell."]}, "run_times": {"relaxation_and_ground_state": ["The learned potential PET-MAD, first guess at the structure, which DFT may not use (12 atoms): 16 s on 4 vCPUs (AMD EPYC).", "r²SCAN single point, 3 runs (12 atoms): from 7 s (36 k-points) to 32 s (216 k-points) on 4 vCPUs (Intel Xeon), summing to 52 s.", "r²SCAN relaxation (12 atoms, 40 k-points, 7 steps): 25 s on 4 vCPUs (Intel Xeon).", "r²SCAN single point with band energies (12 atoms, 40 k-points, bands at 123 k-points): 14 s on 16 vCPUs (Intel Xeon).", "r²SCAN single point with band energies (12 atoms, 40 k-points, bands at 21 k-points): 14 s on 4 vCPUs (Intel Xeon).", "r²SCAN+SOC single point with band energies (12 atoms, 36 k-points, bands at 13 k-points): 13 s on 16 vCPUs (Intel Xeon).", "Together these used 14 vCPU-minutes."]}}